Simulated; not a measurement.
{"formula": "C13H10BrNO", "space_group": "P-1", "property": "refractive index and optical absorption", "method": {"name": "r²SCAN+rVV10 by independent particles, moved to HSE06's gap, without excitons, local fields, phonons or spin–orbit coupling", "program": "dft", "known_error": "In our tests on three crystals of molecules or rare-gas atoms the refractive index was 6 to 9% too high, partly because their relaxed cells are denser than the measured ones."}, "notes": ["Local fields, which are strong in a molecule or a molecular ion, would lower the index most along its bonds, and can halve the birefringence, though they hardly changed a carbonate's.", "The onsets rest on HSE06's gap, which is too narrow in such crystals, and leave out excitons, which lower a real edge and so take back much of that error, or reverse it. In our two tests, that gap lay 0.3 and 0.4 eV above the measured edge of absorption.", "The remaining notes are on the crystal's structure and ground state.", "In a crystal of molecules, the gap in r²SCAN+rVV10 was typically 35 to 45% narrower than by G₀W₀ in our tests."], "structure": {"cell": {"a": 5.361, "b": 7.397, "c": 13.789, "alpha": 104.55, "beta": 100.84, "gamma": 90.07}, "sites": [["C", "2i", 0.0203, 0.4236, 0.1582], ["C", "2i", 0.0762, 0.5, 0.6728], ["C", "2i", 0.1394, 0.5929, 0.7755], ["C", "2i", 0.1498, 0.6102, 0.3652], ["C", "2i", 0.2043, 0.9861, 0.6582], ["C", "2i", 0.2047, 0.0901, 0.7572], ["C", "2i", 0.2454, 0.533, 0.1964], ["C", "2i", 0.3126, 0.6259, 0.2993], ["C", "2i", 0.3788, 0.018, 0.1868], ["C", "2i", 0.3804, 0.1193, 0.2864], ["C", "2i", 0.4119, 0.881, 0.6357], ["C", "2i", 0.4123, 0.0852, 0.8334], ["C", "2i", 0.4253, 0.7715, 0.5303], ["H", "2i", 0.0315, 0.6467, 0.9224], ["H", "2i", 0.0394, 0.7237, 0.5012], ["H", "2i", 0.0416, 0.9911, 0.599], ["H", "2i", 0.0464, 0.1745, 0.7745], ["H", "2i", 0.2044, 0.5076, 0.6217], ["H", "2i", 0.2183, 0.0201, 0.1263], ["H", "2i", 0.2203, 0.2015, 0.3042], ["H", "2i", 0.315, 0.6782, 0.8035], ["H", "2i", 0.3707, 0.5492, 0.1456], ["H", "2i", 0.4862, 0.7122, 0.3279], ["O", "2i", 0.3694, 0.26, 0.497], ["N", "2i", 0.1955, 0.7096, 0.4686], ["Br", "2i", 0.4075, 0.2271, 0.9684]], "relaxed_in": "r²SCAN+rVV10", "starting_structure": "a measured one from the Crystallography Open Database"}, "values": {"refractive_index_at_long_wavelengths": 1.86, "electronic_permittivity": 3.47, "refractive_index_at_589_nm": 1.93, "refractive_index_at_589_nm_by_polarisation": {"at 15° from b": 1.64, "along a": 1.92, "at 32° from c": 2.19}, "birefringence_at_long_wavelengths": 0.473, "birefringence_at_589_nm": 0.555, "abbe_number": 17, "onset_of_direct_absorption_at_1_per_μm_eV": 4.01, "onset_above_band_gap_eV": 0.02, "onset_of_direct_absorption_at_10_per_μm_eV": 4.08, "direct_absorption_at_589_nm_per_μm": 0, "efficiency_of_an_ideal_solar_cell_0.5_μm_thick_by_direct_absorption_percent": 0.0}, "ground_state": {"method": "r²SCAN+rVV10", "program": "dft", "energy_above_hull_meV_per_atom": 227, "magnetic_order": "none"}, "notes_on_the_results": {"notes": ["Every transition is moved up by 0.76 eV, which makes the least direct gap 4.01 eV, as in HSE06. That is also its band gap, to within 0.02 eV.", "The transition across r²SCAN+rVV10's least direct gap, at Γ, is weak: its Kane energy 2|p|²/m is 0.85 eV, as a mean over polarisations. The first transition at that point whose mean Kane energy is 1 eV or more lies 0.58 eV higher. But absorption is strong just above that gap, so the transition across the least direct gap doesn't describe the edge.", "Some polarisation reaches 1 per μm at 4.01 eV, and at 4.61 eV all of them do, a spread of 0.60 eV. The first polarisation lies at 36° from c and the last at 20° from b, 79° apart. In between, the strongest absorption falls back to 0.35 per μm, at 4.47 eV.", "Up to 11 eV, the mean ε₂, smoothed by 0.1 eV, has peaks of 4.1 at 4.2 eV, 3.0 at 5.1 eV, 5.3 at 6.1 eV and 2.7 at 9.3 eV."]}, "run_times": {"this_property": ["HSE06 single point with band energies (52 atoms, 12 k-points, bands at 6 k-points): 58 s on 16 vCPUs (Intel Xeon).", "r²SCAN+rVV10 single point with independent-particle optics (52 atoms, 36 k-points, 18-point k-mesh for the optics, 206 bands, k·p interpolation between the k-points): 36 s on 16 vCPUs (AMD EPYC).", "r²SCAN+rVV10 single point with independent-particle optics (52 atoms, 36 k-points, 1 k-point for the optics, 73 empty bands): 27 s on 16 vCPUs (AMD EPYC).", "Together these used 32 vCPU-minutes."]}}